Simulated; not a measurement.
{"formula": "Ba3Au2Ge2", "space_group": "Immm", "property": "orbital make-up of the electronic states", "method": {"name": "r²SCAN, with Löwdin's projections of the states", "program": "our DFT code", "known_error": "In our tests on 61 crystals, our DFT code and VASP agreed within 0.05 eV on a centre and 1 point on a share nine times in ten, but another choice of orbitals often changes a share by 10 to 60% of itself, and typically moves a centre by 0.1 eV, or by 0.3 for an early metal's d and 0.7 for a metal's p."}, "notes": ["Our DFT code projects the states on free atoms' orbitals, made orthogonal by Löwdin's method, and our own script averages over energy, so counts and shares are approximate.", "A shell's centre is the mean energy of the middle 80% of its filled states, over all its element's atoms, and its marks are the means around their 10% and 90% points. Its count includes its share of the bonds, so a formally empty shell has one too.", "Energies are from the Fermi level, and states are counted down to −12 eV, or −17 for Ba 5p, Ge 4s and Ge 4p. A shell may have gaps between its marks, so its centre is a mean and needn't be a level. Weight in a distant band can pull a mark far out, and the centre too.", "Densities of states are of both spins, and are converged to about 5%, except beside narrow peaks and in dips. Those at the Fermi level are averaged over about 0.1 eV, so beside a steep edge they take in its tail.", "The rest of the states lies in shells that aren't named, such as most elements' outer s, or in no orbital, as between the atoms. Most metals' empty p shells aren't projected on, so their neighbours' counts and shares take in part of that weight.", "The empty d shell of Ba is projected on for the shares, and not for the counts.", "The d shell of Ba is wide enough to take in part of the neighbours' states, so its weight at the Fermi level can be too high.", "These states are calculated without spin–orbit coupling, which would split Au 5d and Ba 5p."], "structure": {"cell": {"a": 4.582, "b": 4.696, "c": 20.677}, "sites": [["Ba", "2a", 0, 0, 0], ["Ba", "4j", 0.5, 0, 0.3202], ["Au", "4j", 0.5, 0, 0.1408], ["Ge", "4i", 0, 0, 0.4424]], "relaxed_in": "r²SCAN", "starting_structure": "a calculated one from the Alexandria database"}, "values": {"filled_shells": {"Ba 5p": {"electrons_per_atom": 6.0, "centre_eV": -13.88, "lower_mark_eV": -14.2, "upper_mark_eV": -13.4}, "Au 5d": {"electrons_per_atom": 9.8, "centre_eV": -4.35, "lower_mark_eV": -4.6, "upper_mark_eV": -4.0}, "Ge 4s": {"electrons_per_atom": 1.6, "centre_eV": -7.99, "lower_mark_eV": -9.9, "upper_mark_eV": -3.0}, "Ge 4p": {"electrons_per_atom": 3.4, "centre_eV": -2.1, "lower_mark_eV": -6.5, "upper_mark_eV": -0.4}}, "states_at_the_fermi_level_per_eV_per_atom": 0.51, "mean_states_per_eV_per_atom_in_ranges_from_the_fermi_level": {"−1.5 to 0 eV": 0.56, "−0.3 to 0 eV": 0.49, "0 to 0.3 eV": 0.47, "0 to 1.5 eV": 0.61}, "shares_at_the_fermi_level_percent": {"Ba 5d": 46, "Ge 4p": 33, "Au 5d": 2, "Ge 4s": 1, "the rest": 18}, "states_at_the_fermi_level_per_eV_per_atom_of_its_element": {"Ba 5d": 0.55, "Au 5d": 0.036, "Ge 4s": 0.019, "Ge 4p": 0.6}}, "ground_state": {"method": "r²SCAN", "program": "our DFT code", "energy_above_hull_meV_per_atom": 83, "magnetic_order": "none"}, "notes_on_the_results": {"notes": ["Within 1.5 eV of the Fermi level the density of states, per eV and atom and averaged over about 0.1 eV, is highest (1.01) at the upper end of that range. Within 1.5 eV of the Fermi level it is lowest (0.35) at −1.15 eV."]}, "run_times": {"this_property": ["Our DFT code, r²SCAN single point with density of states, 2 runs (7 atoms, 8×8×8 k-mesh, 15×15×15 k-mesh for the density of states): 41 to 43 s each on 16 vCPUs (AMD EPYC).", "Of these, the runs added for the analysis of the shells (methods run: r²SCAN) used 11 vCPU-minutes.", "Of these, the runs added for the analysis of the Fermi level (methods run: r²SCAN) used 11 vCPU-minutes.", "A calculation may also rest on runs that weren't added for it."]}}